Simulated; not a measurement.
{"formula": "Sc2Pd4InSn", "space_group": "R-3m", "property": "Mössbauer parameters", "of": {"nucleus": "119Sn"}, "method": {"name": "r²SCAN", "program": "dft", "known_error": "In our tests its isomer shifts missed 27 measured ones by 0.12 mm/s on average, and its splittings were typically a quarter off, and too large for tin(II)."}, "notes": ["The parameters are for atoms at rest. Velocities are for the γ ray of 23.87 keV. The splitting has the sign of eQVzz, for the excited level's tabulated quadrupole moment Q of −132 mb (Stone, IAEA, INDC(NDS)-0833, 2021).", "The isomer shift is against CaSnO₃ or SnO₂, from the density at the nucleus by a straight line that is fitted to the measured shifts of 27 sites. How well it ranks similar crystals hasn't been tested.", "Spin–orbit coupling is left out, which can move the gradients at and beside In and Sn. In our tests it moved some heavy elements' by next to nothing, and Bi's in Bi₂Se₃ by over half."], "values": {"sites": {"Sn": {"isomer_shift_mm_per_s": 1.43, "quadrupole_splitting_mm_per_s": -0.02, "Vzz_1e21_V_per_m2": 0.185, "asymmetry": 0, "Vzz_axis": "along c (towards a neighbouring Pd)"}}}, "structure": {"cell": {"a": 4.619, "c": 22.645}, "sites": [["Sc", "6c", 0, 0, 0.2505], ["Pd", "6c", 0, 0, 0.1252], ["Pd", "6c", 0, 0, 0.3754], ["In", "3a", 0, 0, 0], ["Sn", "3b", 0, 0, 0.5]], "relaxed_in": "r²SCAN", "starting_structure": "a calculated one from the Alexandria database"}, "ground_state": {"method": "r²SCAN", "program": "dft", "energy_above_hull_meV_per_atom": 0, "magnetic_order": "none"}, "notes_on_the_results": {"notes": ["By Löwdin's projections, Sn's valence shell holds 1.36 s and 3.16 p electrons, of which the p orbital along the axis of Vzz holds 1.04 electrons, and the two across it 1.06 each on average. These counts move charge from anions to cations, so they compare only between sites with like neighbours, and to about 0.03 electron. In our tests an imbalance of under 0.2 electron followed the gradient poorly. In a few test crystals an s electron was worth about +3.6 mm/s of shift, and a p electron −0.4."]}, "run_times": {"this_property": ["r²SCAN single point with electric field gradients (8 atoms, 2,916 k-points): 15 s on 16 vCPUs (AMD EPYC).", "r²SCAN single point with electric field gradients (8 atoms, 1,372 k-points): 26 s on 4 vCPUs (AMD EPYC).", "r²SCAN single point (8 atoms, 784 k-points): 24 s on 4 vCPUs (AMD EPYC).", "Together these used 7.3 vCPU-minutes."]}}